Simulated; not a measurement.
{"formula": "Bi2Ti3(PO4)6", "space_group": "R3", "property": "band gap", "method": {"name": "HSE06, without phonons or spin–orbit coupling, but for the values that name the coupling", "program": "dft"}, "notes": ["The change that spin–orbit coupling makes to the gap is from HSE06 made self-consistent with it.", "Coordinates of k are in the reciprocal axes of the conventional cell."], "structure": {"cell": {"a": 8.387, "c": 22.647}, "sites": [["Bi", "3a", 0, 0, -0.0007], ["Bi", "3a", 0, 0, 0.4687], ["Ti", "3a", 0, 0, 0.1552], ["Ti", "3a", 0, 0, 0.6375], ["Ti", "3a", 0, 0, 0.838], ["P", "9b", -0.0013, 0.3528, 0.5791], ["P", "9b", 0.0187, 0.7263, 0.742], ["O", "9b", 0.0073, 0.4535, 0.635], ["O", "9b", 0.0215, 0.8372, 0.0811], ["O", "9b", 0.0454, 0.826, 0.6832], ["O", "9b", 0.078, 0.8665, 0.7912], ["O", "9b", 0.0863, 0.8489, 0.4156], ["O", "9b", 0.1544, 0.4741, 0.8646], ["O", "9b", 0.1852, 0.46, 0.2531], ["O", "9b", 0.1926, 0.4471, 0.5516]], "relaxed_in": "r²SCAN", "starting_structure": "a calculated one from the Alexandria database"}, "values": {"band_gap_eV": 4.11, "gap_type": "indirect, but nearly direct", "valence_top_at": "zone-boundary point k = (0, 0.5, 1)", "conduction_bottom_at": "Γ", "least_direct_gap_eV": 4.12, "least_direct_gap_at": "zone-boundary point k = (0, 0.5, 1)", "band_gap_with_spin_orbit_eV": 4.02, "gap_type_with_spin_orbit": "indirect", "least_direct_gap_with_spin_orbit_eV": 4.08}, "ground_state": {"method": "r²SCAN", "program": "dft", "energy_above_hull_meV_per_atom": 66, "band_gap_eV": 2.99, "band_gap_with_spin_orbit_eV": 2.94, "magnetic_order": "none"}, "notes_on_the_results": {"on_the_method": {"known_error": "In our tests on 35 oxides of early transition metals to which it gave over 4 eV, HSE06's gap was always wider than the measured one, mostly an edge of absorption, by 1.0 eV on average."}}, "run_times": {"this_property": ["HSE06 single point with band energies (35 atoms, 25 k-points, bands at 4 k-points): 84 s on 16 vCPUs (AMD EPYC).", "HSE06 single point (35 atoms, 2×2×2 k-mesh): 16 s on 16 vCPUs (AMD EPYC).", "HSE06+SOC single point (35 atoms, 2×2×2 k-mesh): 99 s on 16 vCPUs (AMD EPYC).", "Together these used 53 vCPU-minutes."]}}